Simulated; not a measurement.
{"formula": "La2EuPt3Pb3", "space_group": "Amm2", "property": "electric field gradients and quadrupole couplings", "method": {"name": "r²SCAN", "program": "dft", "known_error": "These runs use the DFT code's usual PAW data, as the ground state did."}, "notes": ["The gradients are for atoms at rest. Vzz is the tensor's principal value of largest size. A coupling is the size of eQVzz/h, for the isotope's tabulated quadrupole moment Q (Stone, IAEA, INDC(NDS)-0833, 2021). A site's number counts its element's sites in the structure's order.", "Spin–orbit coupling is left out, which can move the gradients at and beside Eu, Pt and Pb. In our tests it moved some heavy elements' by next to nothing, and Bi's in Bi₂Se₃ by over half.", "We haven't compared a gradient at Eu with measurement, so the known error doesn't cover it.", "The gradients are those of the magnetic state, whose order, uneven filling of the orbitals or slight distortion can give a site a gradient or an asymmetry that the structure's symmetry forbids. Where it makes a site's atoms differ, the largest is given. An NQR line leaves out the hyperfine field of that order, which would split it.", "The remaining notes are on the crystal's structure and ground state.", "r²SCAN puts Eu's filled 4f levels too high, which narrows the gap of a compound of divalent Eu or closes it, and its volume can be 5% too small.", "r²SCAN can choose the wrong magnetic order in a metal."], "caution": "Some of these results are doubtful; see the notes after them.", "structure": {"cell": {"a": 4.194, "b": 13.59, "c": 7.812}, "sites": [["La", "4d", 0, 0.2065, 0], ["Eu", "2a", 0, 0, 0.384], ["Pt", "2a", 0, 0, 0.8008], ["Pt", "4e", 0.5, 0.1717, 0.2888], ["Pb", "2b", 0.5, 0, 0.0538], ["Pb", "4e", 0.5, 0.124, 0.6634]], "relaxed_in": "r²SCAN", "starting_structure": "a calculated one from the Open Quantum Materials Database"}, "values": {"sites": {"La": {"Vzz_1e21_V_per_m2": -4.52, "asymmetry": 0.19, "isotope": "139La", "quadrupole_coupling_size_MHz": 22.5, "highest_NQR_line_MHz": 4.81}, "Eu": {"Vzz_1e21_V_per_m2": 2.76, "asymmetry": 0.2, "isotope": "151Eu", "quadrupole_coupling_size_MHz": 60.2, "highest_NQR_line_MHz": 17.9}, "Pt1": {"Vzz_1e21_V_per_m2": 1.78, "asymmetry": 0.97, "Vzz_axis": "along a"}, "Pt2": {"Vzz_1e21_V_per_m2": 36.2, "asymmetry": 0.18, "Vzz_axis": "along a"}, "Pb1": {"Vzz_1e21_V_per_m2": 22.4, "asymmetry": 0.2}, "Pb2": {"Vzz_1e21_V_per_m2": 20.2, "asymmetry": 0.27}}}, "ground_state": {"method": "r²SCAN", "program": "dft", "energy_above_hull_meV_per_atom": 0, "magnetic_order": "antiferromagnetic"}, "notes_on_the_results": {"notes": ["At Pt1, a coarser mesh of k-points changes the gradient by 6%.", "By Löwdin's projections in the DFT code, Pt1's d orbitals hold 9.00 electrons, and dxy + dx²−y² − (dxz + dyz)/2 − dz² is +0.09, with z along the axis of Vzz; Pt2's d orbitals hold 9.06 electrons, and dxy + dx²−y² − (dxz + dyz)/2 − dz² is +0.02, with z along the axis of Vzz. These counts move charge from anions to cations, so they compare only between sites with like neighbours, and to about 0.03 electron. A positive imbalance makes Vzz more positive, but uneven p orbitals, which aren't counted, often outweigh it.", "The gradient at Pt1 and Pt2 is what is left of large parts that cancel.", "At La, Eu, Pb1 and Pb2, a coarser mesh of k-points may change the gradient by up to a quarter, or by 0.04 × 10²¹ V/m² where it is small.", "We haven't compared a gradient at Pt1, Pt2, Pb1 and Pb2 with measurement, so the known error doesn't cover it.", "Where the asymmetry is near 1, Vzz's sign and axis say little."]}, "run_times": {"this_property": ["r²SCAN single point with electric field gradients (18 atoms, 432 k-points, spin-polarised): 11 min on 16 vCPUs (Intel Xeon).", "r²SCAN single point with electric field gradients on a coarser k-mesh as a check (18 atoms, 245 k-points, spin-polarised): 3.5 min on 16 vCPUs (Intel Xeon).", "r²SCAN single point (18 atoms, 192 k-points, spin-polarised): 3.2 min on 16 vCPUs (Intel Xeon).", "Together these used 4.6 vCPU-hours."]}}